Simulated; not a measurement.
{"formula": "TiO2", "space_group": "Pbca", "property": "point defect", "of": {"defect": "interstitial Ti"}, "method": {"name": "HSE06 supercell at one k-point, with the atoms held where r²SCAN left them after a search in PBEsol, and corrected for its size", "program": "VASP 6.6.1, with our DFT code for the band gap and the permittivities, and pydefect 0.10.1 for the correction", "known_error": "This sort of defect wasn't checked systematically, but donors' levels deeper than 0.1 eV were 0.3 eV from measured ones on average, and anion vacancies' 0.5 eV."}, "notes": ["Charges from +4 to +2 were calculated, in a supercell of 96 atoms whose images lie 10.7 Å apart. There, at one mean-value k-point, away from Γ, VASP relaxed ten defect structures with PBEsol, and then, with r²SCAN, the best at each charge that the defect held. A relaxation stops, often at its first step in the second functional, once it is predicted to gain under 4 meV more in the first or 8 meV in the second, and that gain is counted. One that runs out of steps may have up to 50 meV left. The size correction (after Kumagai and Oba) uses a static permittivity of 51 to 78 by axis.", "Where Ti has a partly filled d or f shell, its levels are less sure, since its structures and spins are r²SCAN's, and a hybrid too can misplace such a shell.", "Each charge's spin was chosen in PBEsol, at a k-point that splits degenerate levels, so a higher one may be the true one. Only its likeliest places were calculated, so a lower one may have been missed. Only the nearest neighbours are listed, so longer bonds may be left out.", "In such a compound of Ti, HSE06's gap may be too wide as well as too narrow, and the levels' depths err with it.", "The remaining notes are on the crystal's structure and ground state.", "The gap in r²SCAN is typically 20 to 30% too narrow, by our tests."], "caution": "Some of these results are doubtful; see the notes after them.", "structure": {"cell": {"a": 5.135, "b": 9.189, "c": 5.454}, "sites": [["Ti", "8c", 0.1382, 0.129, 0.0944], ["O", "8c", 0.0353, 0.7302, 0.11], ["O", "8c", 0.1829, 0.5103, 0.3511]], "relaxed_in": "r²SCAN", "starting_structure": "a measured one from the Crystallography Open Database"}, "values": {"host_band_gap_eV": 3.87, "stable_charges": null, "transition_levels": [{"charges": "+4/+3", "above_valence_band_eV": 3.34, "below_conduction_band_eV": 0.53}, {"charges": "+3/+2", "above_valence_band_eV": 3.63, "below_conduction_band_eV": 0.24}, {"charges": "+2/+1", "above_valence_band_eV": null, "below_conduction_band_eV": null}, {"charges": "+1/0", "above_valence_band_eV": null, "below_conduction_band_eV": null}]}, "ground_state": {"method": "r²SCAN", "program": "our DFT code", "energy_above_hull_meV_per_atom": 0, "magnetic_order": "none"}, "notes_on_the_results": {"notes": ["VASP then ran HSE06 on four of the defect's structures and on the perfect cell, with the atoms held. Those are the states that were stable in r²SCAN or might become so, and the hybrid hasn't tested any other charge. The valence-band top is the perfect cell's highest level, moved by r²SCAN's step from its k-point to the true top, and the gap of 3.9 eV is HSE06's by our DFT code.", "As the Fermi level rises through the gap, the defect's charge seems to go from +4 to +3, then +2, then +1, then 0. (+4/+3) lies 3.34 eV above the valence-band top and 0.53 eV below the conduction-band bottom. (+3/+2) lies 3.63 eV above the valence-band top and 0.24 eV below the conduction-band bottom. (+2/+1) isn't settled: at a charge of +1, its electron might trap itself in so polar a crystal, and no distortion that would trap it was calculated. (+1/0) isn't settled: at a charge of +1, its electron might trap itself in so polar a crystal, and no distortion that would trap it was calculated. It isn't known whether the defect can turn negative.", "Counting from the valence-band top, the study from r²SCAN's energies, in the same gap, has (+4/+3) at 3.19 eV; (+3/+2) at 3.29 eV; (+2/+1) not settled; (+1/0) not settled. Not all of that study's levels are settled.", "At a charge of +4, it has 5 O at 1.83 to 1.95 Å. At a charge of +3, with one unpaired electron and 46% of the atoms' spin on one Ti, it has 6 O at 1.90 to 2.22 Å. At a charge of +2, it has 6 O at 1.92 to 2.15 Å.", "Another form of this crystal is 5 meV per atom lower, so this one may be unstable to a distortion that this supercell can't hold."]}, "run_times": {"this_property": ["Our DFT code, r²SCAN single point (24 atoms, 36 k-points): 10 s on 4 vCPUs (AMD EPYC).", "Our DFT code, HSE06 single point with band energies (24 atoms, 54 k-points, bands at 1 k-point): 77 s on 16 vCPUs (AMD EPYC).", "Our DFT code, r²SCAN single point with band energies (24 atoms, 72 k-points, bands at 4 k-points): 15 s on 4 vCPUs (AMD EPYC).", "Our DFT code, r²SCAN DFPT Γ-point phonons, permittivity and Born charges with their ground state (24 atoms, 72 k-points, further k-points of its own for the field's response): 79 s on 16 vCPUs (AMD EPYC).", "pydefect, finite-size charge corrections, 23 runs: 2 to 6 s each on 4 vCPUs, summing to 66 s.", "Its runs, timed or not, include those on the perfect crystal, and the semilocal search for the defect's structures."]}}